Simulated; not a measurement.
{"formula": "BaIn2ThTe4", "space_group": "P2/m", "property": "effective masses", "method": {"name": "r²SCAN+rVV10 without spin–orbit coupling or phonons, as the bare bands' conductivity masses, averaged over each edge's carriers at 300 K", "program": "The DFT code and BoltzTraP2 26.3.1", "known_error": "We have no test on the bands of thorium, whose masses depend strongly on the functional."}, "notes": ["A carrier's mass is the harmonic mean over directions.", "The distance to the next band is the least at one k-point, among the states within 0.1 eV of the edge.", "In reality an actinide's 5f bands are much changed by spin–orbit coupling and by correlation, which are left out, so the figures for any edge that is made of them are only a rough guide.", "Coordinates of k are in the reciprocal axes of the conventional cell."], "caution": "The crystal's structure or ground state is in some doubt; see the notes after the results.", "structure": {"cell": {"a": 8.211, "b": 4.645, "c": 8.366, "beta": 108.25}, "sites": [["Ba", "1a", 0, 0, 0], ["In", "1f", 0, 0.5, 0.5], ["In", "1g", 0.5, 0, 0.5], ["Th", "1e", 0.5, 0.5, 0], ["Te", "2m", 0.2816, 0, 0.7689], ["Te", "2n", 0.2768, 0.5, 0.2393]], "relaxed_in": "r²SCAN+rVV10", "starting_structure": "a calculated one from the Alexandria database"}, "values": {"electron_mass_mₑ": 0.79, "electron_masses_by_direction_mₑ": {"along b": 0.36, "at 17° from [101]": 1.4, "at 15° from [10−1]": 3.5}, "electron_density_of_states_mass_mₑ": 1.1, "effective_density_of_conduction_states_at_300_K_per_cm3": 2.9e+19, "conduction_bottom_at": "Γ", "distance_to_the_next_conduction_band_eV": 0.56, "hole_mass_mₑ": 0.28, "hole_masses_by_direction_mₑ": {"at 4° from c": 0.2, "along b": 0.3, "at 4° from the normal to the bc plane": 0.39}, "hole_density_of_states_mass_mₑ": 0.27, "effective_density_of_valence_states_at_300_K_per_cm3": 3.6e+18, "valence_top_at": "zone-boundary point k = (0, 0, 0.5)", "distance_to_the_next_valence_band_eV": 1.05}, "ground_state": {"method": "r²SCAN+rVV10", "program": "dft", "energy_above_hull_meV_per_atom": 106, "magnetic_order": "none"}, "notes_on_the_results": {"notes": ["The remaining notes are on the crystal's structure and ground state.", "In r²SCAN+rVV10, a gap as narrow as this crystal's is often half the real one, or less."]}, "run_times": {"this_property": ["r²SCAN+rVV10 single point with band energies, 6 runs (8 atoms, 80 k-points): from 7 s (bands at 52 k-points) to 19 s (bands at 320 k-points) on 16 vCPUs (Intel Xeon), summing to 79 s.", "BoltzTraP2, band interpolation and Boltzmann transport (8 atoms, 3 bands, 808 irreducible k-points): 19 s on 4 vCPUs (AMD EPYC).", "Together these used 22 vCPU-minutes."]}}